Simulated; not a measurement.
{"material": "monolayer WSi₂N₄ on As(0001)", "family": "contacts to monolayer semiconductors", "design": {"channel": "WSi2N4", "contact": "As", "face": null}, "system": "monolayer WSi₂N₄ on As(0001)", "channel": "WSi₂N₄", "contact": "As", "contact_structure": "arsenic type", "contact_face": "(0001)", "method": "One unstrained sheet on a slab of the contact, relaxed in r²SCAN+rVV10 by our DFT code, with 0.1 eV of Gaussian smearing, from a structure that the learned potential PET-MAD had chosen and relaxed. The free sheet's HSE06 band edges, with spin–orbit shifts from r²SCAN in VASP, are placed by the electrostatic potential at the sheet's innermost atoms. The values are the cells' weighted mean.", "check_against_measurements": {"summary": "Against published spectra of 18 monolayers on clean conductors (such as those of Bruix et al.), hole barriers were 0.20 eV off (root mean square, and 0.64 at worst), and the change from one channel to another 0.13 eV off, while three monolayer transistors' electron barriers (Xing et al. and Liu et al.) were 0.16 to 0.63 eV under the calculated ones. The change from one contact to another is much less sure: in those spectra it was 0.23 eV off, no better than predicting no change (0.20), and in devices, mostly of thicker flakes that were calculated as one sheet, it was 0.34 eV off against 0.42, a gain that rests on one laboratory's series, with only 5 of 14 large calculated changes measured at half their size or more. One more measured contact gave no result, as its relaxation didn't settle. A later comparison, with one spectrum each of MoSSe, WSSe, PtTe₂, phosphorene, arsenene and PbI₂ (such as that of Sakano et al.), was worse: their hole barriers were 0.38 eV off (0.73 for phosphorene), and a change of channel 0.41 eV, against 0.73 for predicting none. Beyond those, only the dichalcogenides of Mo and W, PtSe₂, InSe and GaSe were compared. The other properties, the metallic compounds and most of the other contacts weren't.", "properties": {"electron barrier": {"bar": "missed, with an error of 0.23 eV in a change of contact in spectra, against 0.20 for predicting no change, though it met the bar in devices and, over all the spectra, for a change of channel", "least_change_taken_as_resolved": "0.45 eV"}, "hole barrier": {"bar": "missed, with an error of 0.23 eV in a change of contact in spectra, against 0.20 for predicting no change, though it met the bar in devices and, over all the spectra, for a change of channel", "least_change_taken_as_resolved": "0.45 eV"}}, "failed": {"a barrier's change between two contacts, against spectra": "an error in a change of 0.23 eV, against a bar of 0.40 and 0.20 for predicting no change, though it beat that against devices"}}, "limits": "This is an ideal, clean and static contact to an undoped sheet, unlike a metal that is evaporated straight onto one. The free sheet's edges are moved rigidly, which leaves out the contact's screening of the gap and the mixing of their states. Barriers read from transistors can be far lower. Only pure Fe, Co and Ni have spin, and no charge density wave is looked for, though a contact's free top layer can relax into one. The sheet can shift one thin slab's work function by up to about 0.3 eV.", "definitions": "The electron barrier is the sheet's conduction edge less the Fermi level, and the hole barrier the Fermi level less its valence edge. The spacing is between the two facing planes of atoms. The work of separation parts the two without letting either relax.", "free_sheet": {"structure": "MoSi₂N₄ type (α₁)", "lattice_A": [2.892, 2.892], "ionisation_energy_eV": 5.548, "electron_affinity_eV": 2.854}, "values": {"electron_barrier_eV": 1.509, "hole_barrier_eV": 1.185, "work_function_of_slab_underside_eV": 4.587, "vacuum_level_change_on_adding_sheet_eV": -0.222, "rigid_work_of_separation_J_per_m2": 0.263, "spacing_between_outer_planes_A": 3.428}, "cells": [{"contact_thickness": "6 planes", "contact_strains": [0.0177, 0.0177], "area_A2": 50.7, "weight": 0.5, "values": {"electron_barrier_eV": 1.5, "hole_barrier_eV": 1.194, "work_function_of_slab_underside_eV": 4.574, "vacuum_level_change_on_adding_sheet_eV": -0.22, "rigid_work_of_separation_J_per_m2": 0.261, "spacing_between_outer_planes_A": 3.431}, "largest_force_eV_per_A": 0.014, "structure_from_learned_potential": {"cell_A": [[-1.446, 7.513, 0.0], [-5.784, -5.009, 0.0], [0.0, 0.0, 32.959]], "symbols": ["W", "N", "Si", "N", "N", "Si", "N", "W", "N", "Si", "N", "N", "Si", "N", "W", "N", "Si", "N", "N", "Si", "N", "W", "N", "Si", "N", "N", "Si", "N", "W", "N", "Si", "N", "N", "Si", "N", "W", "N", "Si", "N", "N", "Si", "N", "W", "N", "Si", "N", "N", "Si", "N", "As", "As", "As", "As", "As", "As", "As", "As", "As", "As", "As", "As", "As", "As", "As", "As", "As", "As", "As", "As", "As", "As", "As", "As"], "positions_A": [[-9.12, -0.586, 22.455], [-9.122, 1.084, 23.725], [-9.122, 1.081, 25.451], [-7.676, 0.247, 25.959], [-9.119, 1.084, 21.186], [-9.119, 1.084, 19.46], [-7.674, 0.251, 18.952], [-10.567, 1.919, 22.455], [-10.567, 3.587, 23.724], [-10.568, 3.585, 25.45], [-9.122, 2.751, 25.959], [-10.566, 3.588, 21.18], [-10.565, 3.588, 19.45], [-9.119, 2.752, 18.951], [-7.675, 1.918, 22.456], [-7.676, 3.588, 23.725], [-7.676, 3.586, 25.45], [-6.23, 2.751, 25.959], [-7.675, 3.587, 21.185], [-7.672, 3.586, 19.457], [-6.222, 2.754, 18.957], [-9.121, 4.423, 22.453], [-9.122, 6.092, 23.724], [-9.122, 6.09, 25.45], [-7.676, 5.256, 25.959], [-9.121, 6.094, 21.184], [-9.118, 6.094, 19.456], [-7.673, 5.255, 18.96], [-4.782, 1.918, 22.454], [-4.784, 3.587, 23.725], [-4.784, 3.585, 25.451], [-3.338, 2.751, 25.959], [-4.782, 3.587, 21.188], [-4.78, 3.59, 19.462], [-3.335, 2.757, 18.954], [-6.229, 4.422, 22.456], [-6.23, 6.092, 23.725], [-6.23, 6.09, 25.451], [-4.784, 5.256, 25.959], [-6.231, 6.093, 21.189], [-6.23, 6.093, 19.464], [-4.784, 5.26, 18.97], [-7.676, 6.927, 22.456], [-7.676, 8.596, 23.725], [-7.676, 8.594, 25.451], [-6.229, 7.76, 25.959], [-7.676, 8.597, 21.185], [-7.674, 8.598, 19.458], [-6.231, 7.761, 18.957], [-0.731, 3.757, 15.525], [-3.617, 1.241, 15.533], [-0.01, -0.008, 15.523], [-2.883, -2.521, 15.519], [-5.065, 2.908, 14.258], [-2.171, 5.419, 14.244], [-4.339, -0.845, 14.262], [-1.452, 1.665, 14.258], [-5.784, 0.835, 11.974], [-2.892, 3.339, 11.974], [-5.061, -2.922, 11.974], [-2.169, -0.417, 11.974], [-2.892, -2.504, 10.705], [-5.784, -5.009, 10.705], [-3.615, 1.252, 10.705], [-6.507, -1.252, 10.705], [-5.061, 2.922, 8.276], [-2.169, 5.426, 8.276], [-4.338, -0.835, 8.276], [-1.446, 1.67, 8.276], [-2.169, -0.417, 7.0], [-5.061, -2.922, 7.0], [-2.892, 3.339, 7.0], [-5.784, 0.835, 7.0]]}, "structure_after_dft": {"cell_A": [[-1.446, 7.513, 0.0], [-5.784, -5.009, 0.0], [0.0, 0.0, 32.959]], "symbols": ["W", "N", "Si", "N", "N", "Si", "N", "W", "N", "Si", "N", "N", "Si", "N", "W", "N", "Si", "N", "N", "Si", "N", "W", "N", "Si", "N", "N", "Si", "N", "W", "N", "Si", "N", "N", "Si", "N", "W", "N", "Si", "N", "N", "Si", "N", "W", "N", "Si", "N", "N", "Si", "N", "As", "As", "As", "As", "As", "As", "As", "As", "As", "As", "As", "As", "As", "As", "As", "As", "As", "As", "As", "As", "As", "As", "As", "As"], "positions_A": [[-9.128, -0.594, 22.428], [-9.128, 1.076, 23.678], [-9.128, 1.076, 25.413], [-7.682, 0.241, 25.906], [-9.127, 1.076, 21.177], [-9.129, 1.076, 19.442], [-7.683, 0.242, 18.946], [-10.574, 1.911, 22.427], [-10.574, 3.58, 23.677], [-10.574, 3.58, 25.412], [-9.128, 2.745, 25.906], [-10.575, 3.58, 21.173], [-10.575, 3.58, 19.436], [-9.128, 2.744, 18.946], [-7.682, 1.91, 22.428], [-7.683, 3.58, 23.678], [-7.682, 3.58, 25.412], [-6.237, 2.745, 25.906], [-7.682, 3.579, 21.177], [-7.682, 3.578, 19.442], [-6.233, 2.746, 18.954], [-9.129, 4.415, 22.426], [-9.129, 6.084, 23.678], [-9.128, 6.084, 25.412], [-7.682, 5.25, 25.906], [-9.128, 6.085, 21.175], [-9.128, 6.085, 19.44], [-7.682, 5.247, 18.954], [-4.79, 1.91, 22.427], [-4.79, 3.58, 23.678], [-4.79, 3.58, 25.413], [-3.345, 2.745, 25.906], [-4.79, 3.58, 21.179], [-4.79, 3.581, 19.446], [-3.345, 2.748, 18.948], [-6.237, 4.415, 22.428], [-6.236, 6.084, 23.678], [-6.236, 6.084, 25.413], [-4.79, 5.25, 25.906], [-6.238, 6.085, 21.179], [-6.238, 6.084, 19.446], [-4.793, 5.251, 18.961], [-7.683, 6.919, 22.428], [-7.682, 8.589, 23.678], [-7.682, 8.589, 25.413], [-6.236, 7.754, 25.906], [-7.683, 8.588, 21.176], [-7.683, 8.588, 19.442], [-6.239, 7.752, 18.948], [-0.728, 3.767, 15.52], [-3.613, 1.249, 15.529], [-0.007, -0.004, 15.519], [-2.88, -2.508, 15.513], [-5.062, 2.916, 14.254], [-2.167, 5.428, 14.232], [-4.336, -0.835, 14.254], [-1.448, 1.673, 14.254], [-5.784, 0.835, 12.039], [-2.892, 3.339, 12.039], [-5.061, -2.922, 12.039], [-2.169, -0.417, 12.039], [-2.892, -2.504, 10.786], [-5.784, -5.009, 10.786], [-3.615, 1.252, 10.786], [-6.507, -1.252, 10.786], [-5.061, 2.922, 8.57], [-2.169, 5.426, 8.57], [-4.338, -0.835, 8.57], [-1.446, 1.67, 8.57], [-2.169, -0.417, 7.298], [-5.061, -2.922, 7.298], [-2.892, 3.339, 7.298], [-5.784, 0.835, 7.298]]}}, {"contact_thickness": "8 planes", "contact_strains": [0.0177, 0.0177], "area_A2": 50.7, "weight": 0.5, "values": {"electron_barrier_eV": 1.519, "hole_barrier_eV": 1.176, "work_function_of_slab_underside_eV": 4.601, "vacuum_level_change_on_adding_sheet_eV": -0.225, "rigid_work_of_separation_J_per_m2": 0.265, "spacing_between_outer_planes_A": 3.425}, "largest_force_eV_per_A": 0.003, "structure_from_learned_potential": {"cell_A": [[-1.446, 7.513, 0.0], [-5.784, -5.009, 0.0], [0.0, 0.0, 36.657]], "symbols": ["W", "N", "Si", "N", "N", "Si", "N", "W", "N", "Si", "N", "N", "Si", "N", "W", "N", "Si", "N", "N", "Si", "N", "W", "N", "Si", "N", "N", "Si", "N", "W", "N", "Si", "N", "N", "Si", "N", "W", "N", "Si", "N", "N", "Si", "N", "W", "N", "Si", "N", "N", "Si", "N", "As", "As", "As", "As", "As", "As", "As", "As", "As", "As", "As", "As", "As", "As", "As", "As", "As", "As", "As", "As", "As", "As", "As", "As", "As", "As", "As", "As", "As", "As", "As", "As"], "positions_A": [[-9.135, -0.573, 26.153], [-9.136, 1.096, 27.423], [-9.137, 1.094, 29.149], [-7.691, 0.259, 29.657], [-9.134, 1.097, 24.884], [-9.134, 1.097, 23.157], [-7.688, 0.264, 22.649], [-10.582, 1.932, 26.152], [-10.582, 3.6, 27.422], [-10.583, 3.598, 29.148], [-9.137, 2.764, 29.657], [-10.581, 3.601, 24.878], [-10.58, 3.601, 23.148], [-9.133, 2.765, 22.649], [-7.689, 1.931, 26.154], [-7.691, 3.601, 27.422], [-7.691, 3.598, 29.149], [-6.245, 2.764, 29.657], [-7.689, 3.599, 24.883], [-7.687, 3.598, 23.155], [-6.237, 2.767, 22.655], [-9.136, 4.436, 26.15], [-9.137, 6.105, 27.422], [-9.137, 6.102, 29.149], [-7.691, 5.268, 29.657], [-9.136, 6.107, 24.881], [-9.133, 6.106, 23.154], [-7.687, 5.268, 22.658], [-4.797, 1.93, 26.152], [-4.799, 3.6, 27.423], [-4.799, 3.598, 29.149], [-3.353, 2.764, 29.657], [-4.797, 3.6, 24.886], [-4.794, 3.602, 23.16], [-3.349, 2.77, 22.651], [-6.244, 4.435, 26.154], [-6.245, 6.105, 27.423], [-6.245, 6.103, 29.149], [-4.799, 5.268, 29.657], [-6.246, 6.106, 24.887], [-6.244, 6.106, 23.162], [-4.799, 5.273, 22.668], [-7.691, 6.94, 26.154], [-7.69, 8.609, 27.423], [-7.691, 8.607, 29.149], [-6.244, 7.773, 29.657], [-7.691, 8.61, 24.883], [-7.688, 8.611, 23.156], [-6.245, 7.773, 22.654], [-0.732, 3.758, 19.229], [-3.618, 1.242, 19.237], [-0.012, -0.008, 19.227], [-2.884, -2.521, 19.224], [-5.067, 2.908, 17.961], [-2.172, 5.42, 17.947], [-4.34, -0.845, 17.964], [-1.454, 1.666, 17.961], [-5.784, 0.835, 15.691], [-2.892, 3.339, 15.691], [-5.061, -2.922, 15.691], [-2.169, -0.417, 15.691], [-2.892, -2.504, 14.418], [-5.784, -5.009, 14.418], [-3.615, 1.252, 14.418], [-6.507, -1.252, 14.418], [-5.061, 2.922, 11.86], [-2.169, 5.426, 11.86], [-4.338, -0.835, 11.86], [-1.446, 1.67, 11.86], [-2.169, -0.417, 10.592], [-5.061, -2.922, 10.592], [-2.892, 3.339, 10.592], [-5.784, 0.835, 10.592], [-2.892, -2.504, 8.276], [-5.784, -5.009, 8.276], [-3.615, 1.252, 8.276], [-6.507, -1.252, 8.276], [-1.446, 1.67, 7.0], [-4.338, -0.835, 7.0], [-2.169, 5.426, 7.0], [-5.061, 2.922, 7.0]]}, "structure_after_dft": {"cell_A": [[-1.446, 7.513, 0.0], [-5.784, -5.009, 0.0], [0.0, 0.0, 36.657]], "symbols": ["W", "N", "Si", "N", "N", "Si", "N", "W", "N", "Si", "N", "N", "Si", "N", "W", "N", "Si", "N", "N", "Si", "N", "W", "N", "Si", "N", "N", "Si", "N", "W", "N", "Si", "N", "N", "Si", "N", "W", "N", "Si", "N", "N", "Si", "N", "W", "N", "Si", "N", "N", "Si", "N", "As", "As", "As", "As", "As", "As", "As", "As", "As", "As", "As", "As", "As", "As", "As", "As", "As", "As", "As", "As", "As", "As", "As", "As", "As", "As", "As", "As", "As", "As", "As", "As"], "positions_A": [[-9.146, -0.585, 26.05], [-9.147, 1.085, 27.3], [-9.146, 1.085, 29.034], [-7.701, 0.25, 29.528], [-9.145, 1.086, 24.799], [-9.147, 1.085, 23.065], [-7.701, 0.251, 22.568], [-10.592, 1.92, 26.049], [-10.592, 3.589, 27.299], [-10.592, 3.589, 29.034], [-9.147, 2.754, 29.528], [-10.593, 3.589, 24.795], [-10.593, 3.59, 23.058], [-9.146, 2.754, 22.568], [-7.7, 1.92, 26.05], [-7.701, 3.589, 27.3], [-7.701, 3.589, 29.034], [-6.255, 2.754, 29.528], [-7.701, 3.588, 24.799], [-7.7, 3.587, 23.065], [-6.251, 2.755, 22.577], [-9.147, 4.424, 26.048], [-9.147, 6.093, 27.3], [-9.146, 6.093, 29.034], [-7.701, 5.259, 29.528], [-9.146, 6.094, 24.797], [-9.146, 6.094, 23.063], [-7.7, 5.256, 22.576], [-4.808, 1.919, 26.049], [-4.808, 3.589, 27.3], [-4.809, 3.589, 29.034], [-3.363, 2.754, 29.528], [-4.808, 3.589, 24.801], [-4.808, 3.59, 23.068], [-3.363, 2.757, 22.57], [-6.255, 4.424, 26.05], [-6.255, 6.094, 27.3], [-6.255, 6.094, 29.034], [-4.809, 5.259, 29.528], [-6.256, 6.094, 24.801], [-6.256, 6.093, 23.068], [-4.811, 5.26, 22.583], [-7.701, 6.928, 26.05], [-7.7, 8.598, 27.3], [-7.7, 8.598, 29.034], [-6.254, 7.763, 29.528], [-7.701, 8.597, 24.798], [-7.701, 8.598, 23.064], [-6.257, 7.761, 22.571], [-0.728, 3.768, 19.148], [-3.613, 1.249, 19.158], [-0.008, -0.005, 19.148], [-2.88, -2.508, 19.141], [-5.062, 2.916, 17.886], [-2.167, 5.428, 17.862], [-4.336, -0.835, 17.885], [-1.448, 1.673, 17.885], [-5.784, 0.835, 15.67], [-2.892, 3.339, 15.67], [-5.061, -2.922, 15.67], [-2.169, -0.417, 15.67], [-2.892, -2.504, 14.416], [-5.784, -5.009, 14.416], [-3.615, 1.252, 14.416], [-6.507, -1.252, 14.416], [-5.061, 2.922, 12.212], [-2.169, 5.426, 12.212], [-4.338, -0.835, 12.212], [-1.446, 1.67, 12.212], [-2.169, -0.417, 10.958], [-5.061, -2.922, 10.958], [-2.892, 3.339, 10.958], [-5.784, 0.835, 10.958], [-2.892, -2.504, 8.739], [-5.784, -5.009, 8.739], [-3.615, 1.252, 8.739], [-6.507, -1.252, 8.739], [-1.446, 1.67, 7.468], [-4.338, -0.835, 7.468], [-2.169, 5.426, 7.468], [-5.061, 2.922, 7.468]]}}], "run_times": ["starting structure from the learned potential PET-MAD, 2 runs (73 to 81 atoms): 62 to 77 s each on 16 vCPUs (AMD EPYC).", "r²SCAN+rVV10 relaxation in our DFT code, 2 runs (73 to 81 atoms): 369 to 987 s each on 16 vCPUs (AMD EPYC).", "r²SCAN+rVV10 single point in our DFT code, 2 runs (73 to 81 atoms): 145 to 224 s each on 60 vCPUs (AMD EPYC, Intel Xeon).", "r²SCAN+rVV10 single points on the whole and its two parts in our DFT code, 2 runs (73 to 81 atoms): 184 to 222 s each on 16 vCPUs (AMD EPYC, Intel Xeon)."]}